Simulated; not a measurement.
{"defect": "Ga in place of As (an antisite)", "place": "1.0 Å into the In₀.₅Ga₀.₅As from interface 1, the (001) interface of In₀.₅Ga₀.₅As under InP", "stack": "In₀.₅Ga₀.₅As on InP(001)", "series": ["Ga on the As site of In₀.₅Ga₀.₅As in a stack of In₀.₅Ga₀.₅As on InP(001), by its depth at interface 1, the (001) interface of In₀.₅Ga₀.₅As under InP"], "model": "The clean cell has 192 atoms and is 11.8 × 11.8 Å in the plane. It repeats 19 Å of In₀.₅Ga₀.₅As and 16 Å of InP, with no vacuum. The cell is a coherent (001) superlattice of 19 Å of In₀.₅Ga₀.₅As and 16 Å of InP, with InP's r²SCAN lattice constant in the plane (a = 5.907 Å). The In₀.₅Ga₀.₅As is stretched by 0.3%. An alloy is ordered, so that each site's four neighbours have their sublattice's mean composition, and its band edges differ somewhat from a random one's. Both interfaces have In–As bonds. It was built from the ideal lattices, and r²SCAN relaxed its atoms and its period.", "method": "Plane-wave PAW DFT in our DFT code, with waves that fade out about a cutoff of 510 eV and end at 561, the one k-point (¼, ¼, ¼) and 0.01 eV of Gaussian smearing. The meta-GGA r²SCAN and the screened hybrid HSE06 each relaxed all the atoms, at a fixed lattice. The learned potential PET-MAD, which knows no charge, relaxed 46 starts near this site and proposed 10 forms. Rough neutral single points, and then the relaxed states' orbitals, suggested which charges could be stable with the Fermi level between about -0.5 and 1.1 eV on HSE06's scale below. No charge past ±4 was tried, nor past ±2 in a cell that differs from the clean one only by an O atom or an added H. r²SCAN relaxed the likeliest forms, and some that were built by rule, with the charge +4, +3, +2, +1, 0, −1 or −2. In each charge that it held, it also relaxed any new form among the lowest two that another learned potential found from those forms and 32 or more distortions. That search had two rounds, whose starts and forms are counted together, repeats included. The second had more and other distortions, and handed up to twice as many forms to r²SCAN. HSE06 relaxed the lowest of them and further starts, with the charge +2, +1, 0, −1 or −2. Each charge's lowest state was then solved again, in every functional, with a free spin and a search for lower electronic states. A charge counts only if it stays at the defect. Its periodic images are removed by this study's own solution of Komsa and Pasquarello's model, with a Gaussian charge and a fitted dipole between layers of calculated permittivity, lined up at the far atoms. As a check, HSE06 relaxed each state again in a cell of twice the area, without that search. A layer's band edges are calculated apart, in the same functional on a k-mesh, and lined up by the potential at its inner atoms. They are the bulk material's, and lack a thin layer's confinement, though a monolayer's are those of the lone sheet. A crystal's have r²SCAN's shift from spin–orbit coupling, which nothing else has, and a glass's lie in the tails of its bands. No energy has vibrations or temperature.", "known_errors": "Against 10 measured levels of dangling bonds at Si and SiC under SiO₂, HSE06 was 0.58 eV off on average (28% of the gap). That failed our check, as it did no better between like cases than predicting no change. On Si its +1/0 levels were on average 0.31 eV too low (28%), and its 0/−1 levels 0.13 eV too high (12%). On SiC those of a C adatom over a second-layer C, which may not be the measured centre, were 2.01 eV too high (62%). Against 46 measured levels of main-group defects in bulk crystals, placed in the middle of such stacks' channels, HSE06 gave a value for 43, and was 0.13 eV off on average (7% of the gap). That missed our marks, but beat predicting no change between like cases. Against 24 measured levels of transition metals placed likewise, HSE06 was 0.18 eV off on average (13% of the gap). That passed our check. Against 7 measured valence offsets of heterojunctions, HSE06 was 0.12 eV off on average (23% of their size). That missed our marks, but beat predicting no change between like cases. HSE06's isotropic hyperfine couplings were a median of 22% from 9 measured ones. That missed our marks, but beat predicting no change between like cases. This stack's HSE06 barrier for holes from In₀.₅Ga₀.₅As into InP, as a mean over its interfaces, is 0.11 eV (33%) over the median of 3 laboratories' measurements. A 4×4 k-mesh moved r²SCAN's formation energies of seven defects by up to 0.03 eV (about 1%) in a stack on Si that is 12 Å wide, and a Si vacancy's by 0.18 eV (about 5%) in one of 11 Å. The search for forms had one round unless the method says two, and it can miss a lower one, above all in a glass. After one round, a harder search put some charge over 0.1 eV lower in r²SCAN in 18 of 70 random defects, by 0.55 eV on average (19% of those formation energies) and up to 1.3. After two, a third round did so in 8 of 50 others, by 0.47 eV on average (23% of those formation energies) and up to 1.0. A state with fewer than two unpaired electrons had our DFT code's light search for lower electronic states, and its standard one lowered none of 180 such states. In 139 defects, VASP's r²SCAN levels on the same structures differed by 0.02 eV on average (0.8% of the first layer's HSE06 gap).", "notes": ["A cell of twice the area moves HSE06's energy of charge +2 by +0.19 eV, +1 by +0.20 eV and 0 by +0.26 eV, so the values aren't converged to better than that.", "At a level outside the gap of In₀.₅Ga₀.₅As, one of the two charges would in time give its carrier to those bands. It stays at the defect here, since this thin cell's gap is wider or its own atoms hold it."], "conventions": "Edges, levels and orbitals count from each functional's own valence edge of In₀.₅Ga₀.₅As, where that layer comes nearest to the defect. A formation energy has the Fermi level there, and exchanges atoms with α-Ga and grey As. A solid element has its r²SCAN structure, with rVV10 for As, a dense k-mesh, and no spin unless it's Cr, Mn, Fe, Co or Ni. A hybrid's energy for a metal is a doubtful zero, as the program often warned there of an unstable state, and its search lowered Co and Ni by 0.1 to 0.3 eV an atom. Atoms keep their numbers in the clean stack. The near atoms' places count from the defect's centre, with z across the layers. Each is at its periodic image nearest that, so a bond may cross the cell's edge. An IAO charge is an atom's charge in our DFT code's intrinsic atomic orbitals. A distortion includes any shift of whole layers against each other, which so small a cell can exaggerate.", "the_site_in_the_clean_stack_in_HSE06": {"atoms": [{"atom": "As100", "bonds_angstrom": ["Ga 2.477", "In 2.618", "In 2.621", "In 2.627"], "bond_angles_degrees": [105.6, 106.2, 107.7, 110.0, 112.6, 114.2], "iao_charge": -0.22}]}, "band_edges_eV": {"HSE06": {"In₀.₅Ga₀.₅As": {"valence": 0.0, "conduction": 0.51}, "InP": {"valence": -0.46, "conduction": 0.86}}, "HISS": {"In₀.₅Ga₀.₅As": {"valence": 0.0, "conduction": 0.83}, "InP": {"valence": -0.5, "conduction": 1.2}}, "TASK": {"In₀.₅Ga₀.₅As": {"valence": 0.0, "conduction": 0.82}, "InP": {"valence": -0.47, "conduction": 1.31}}, "r²SCAN": {"In₀.₅Ga₀.₅As": {"valence": 0.0, "conduction": 0.19}, "InP": {"valence": -0.42, "conduction": 0.58}}, "G₀W₀ from HSE06, in the bulk crystal, on HSE06's scale, with no like correction to the defect's levels": {"known_error": "G₀W₀'s edges aren't shown to be better than the hybrids'. It has no vertex terms or vibrations, its gap of Si is 1.41 eV, or 26% over the 1.12 measured at room temperature, and a start from r²SCAN made seven crystals' gaps 6 to 15% narrower.", "In₀.₅Ga₀.₅As": {"valence": -0.54, "conduction": 0.13}, "InP": {"valence": -1.03, "conduction": 0.44}}}, "lowest held charges as the Fermi level rises through the gap of In₀.₅Ga₀.₅As": {"HSE06": ["0", "−1"], "HISS": ["0", "−1"], "TASK": ["0", "−1", "−2"], "r²SCAN": ["0"]}, "charge_transition_levels": [{"charges": "+2/+1", "eV": {"HSE06": -0.3, "HISS": -0.29, "TASK": -0.45}, "against In₀.₅Ga₀.₅As": {"under the valence edge": ["HSE06", "HISS", "TASK"]}, "in_HSE06": {"both_charges_can_be_the_lowest": true, "from the edges of In₀.₅Ga₀.₅As, eV": {"over_valence": -0.3, "under_conduction": 0.82}, "from the edges of InP, eV": {"over_valence": 0.16, "under_conduction": 1.16}, "at the fixed atoms of charge +2": {"vertical_level_eV": -0.15, "relaxation_energy_eV": 0.15}, "eV in a cell of twice the area": -0.29}}, {"charges": "+1/0", "eV": {"HSE06": -0.09, "HISS": -0.01, "TASK": -0.21, "r²SCAN": -0.21}, "against In₀.₅Ga₀.₅As": {"under the valence edge": ["HSE06", "HISS", "TASK", "r²SCAN"]}, "in_HSE06": {"both_charges_can_be_the_lowest": true, "mass_weighted_distortion_angstrom_root_u": 4.1, "that without the shift of the whole In₀.₅Ga₀.₅As against the rest": 3.5, "from the edges of In₀.₅Ga₀.₅As, eV": {"over_valence": -0.09, "under_conduction": 0.61}, "from the edges of InP, eV": {"over_valence": 0.37, "under_conduction": 0.95}, "at the fixed atoms of charge +1": {"vertical_level_eV": 0.14, "relaxation_energy_eV": 0.23}, "eV in a cell of twice the area": -0.03}}, {"charges": "0/−1", "eV": {"HSE06": 0.47, "HISS": 0.56, "TASK": 0.32, "r²SCAN": 0.25}, "against In₀.₅Ga₀.₅As": {"in the gap": ["HSE06", "HISS", "TASK"], "over the conduction edge": ["r²SCAN"]}, "in_HSE06": {"both_charges_can_be_the_lowest": true, "mass_weighted_distortion_angstrom_root_u": 3.8, "from the edges of In₀.₅Ga₀.₅As, eV": {"over_valence": 0.47, "under_conduction": 0.04}, "from the edges of InP, eV": {"over_valence": 0.94, "under_conduction": 0.38}, "at the fixed atoms of charge 0": {"vertical_level_eV": 0.72, "relaxation_energy_eV": 0.25}, "at the fixed atoms of charge −1": {"vertical_level_eV": 0.26, "relaxation_energy_eV": 0.21}, "eV in a cell of twice the area": 0.35}}, {"charges": "−1/−2", "eV": {"HSE06": 0.86, "HISS": 1.02, "TASK": 0.79, "r²SCAN": 0.67}, "against In₀.₅Ga₀.₅As": {"over the conduction edge": ["HSE06", "HISS", "r²SCAN"], "in the gap": ["TASK"]}, "in_HSE06": {"both_charges_can_be_the_lowest": true, "mass_weighted_distortion_angstrom_root_u": 3.4, "from the edges of In₀.₅Ga₀.₅As, eV": {"over_valence": 0.86, "under_conduction": -0.35}, "from the edges of InP, eV": {"over_valence": 1.33, "under_conduction": -0.01}, "at the fixed atoms of charge −1": {"vertical_level_eV": 1.09, "relaxation_energy_eV": 0.23}, "at the fixed atoms of charge −2": {"vertical_level_eV": 0.65, "relaxation_energy_eV": 0.21}, "eV in a cell of twice the area": 0.73}}], "U = E(q+1) + E(q−1) − 2E(q), in eV, by q": {"+1": {"HSE06": 0.21, "HISS": 0.28, "TASK": 0.24}, "0": {"HSE06": 0.57, "HISS": 0.57, "TASK": 0.53, "r²SCAN": 0.45}, "−1": {"HSE06": 0.39, "HISS": 0.45, "TASK": 0.47, "r²SCAN": 0.42}}, "charge_states": [{"charge": "+2", "formation_energy_eV": {"HSE06": 2.57, "HISS": 2.7}, "in_HSE06": {"net_spin_moment_mu_B": 0, "atoms": [{"atom": "Ga193", "bonds_angstrom": {"Ga95": 2.418, "In92": 2.873, "In112": 2.888, "In107": 2.963}, "bond_angles_degrees": [92.4, 98.8, 99.5, 118.6, 120.3, 121.7], "iao_charge": -0.01}], "new_bonds_angstrom": {"In92–Ga193": 2.87, "Ga95–Ga193": 2.42, "In107–Ga193": 2.96, "In112–Ga193": 2.89}, "largest_move_of_a_host_atom_angstrom": {"within 5 Å": 0.25, "beyond": 0.13}, "localised_orbitals": [{"eV": -0.11, "spin": "both", "filling": 0.0, "share_on_the_near_atoms": 0.65, "largest_shares": {"Ga193": 0.22, "In92": 0.13, "As84": 0.06, "As86": 0.05}}, {"eV": 0.25, "spin": "both", "filling": 0.0, "share_on_the_near_atoms": 0.77, "largest_shares": {"Ga193": 0.25, "In107": 0.13, "As101": 0.09, "In112": 0.08}}], "included_correction_for_periodic_images_eV": 0.09, "near_atoms_angstrom": {"Ga193": [0.16, 0.06, 0.03], "Ga95": [1.51, 1.46, -1.4], "In92": [-1.68, -1.78, -1.18], "In107": [-1.63, 1.28, 2.05], "In112": [1.34, -1.71, 1.98], "As84": [0.16, -2.97, -2.63], "As103": [2.87, 2.74, 0.23], "As88": [2.89, -0.1, -2.74], "As101": [-2.95, 2.68, 0.24], "As86": [-3.05, -0.11, -2.65], "As83": [0.13, 2.96, -2.76], "As104": [2.82, -3.1, 0.26], "P115": [-0.03, 2.79, 3.3], "P120": [2.88, -0.16, 3.3], "As102": [-3.12, -3.26, 0.33], "P118": [-3.06, -0.24, 3.41], "In75": [-1.46, 1.39, -4.14]}}, "change of HSE06's formation energy in a cell of twice the area, eV": 0.19}, {"charge": "+1", "formation_energy_eV": {"HSE06": 2.27, "HISS": 2.41, "r²SCAN": 2.24}, "in_HSE06": {"net_spin_moment_mu_B": 1, "atoms": [{"atom": "Ga193", "bonds_angstrom": {"Ga95": 2.417, "In92": 2.704, "In112": 2.819, "In107": 2.877}, "bond_angles_degrees": [90.6, 102.7, 103.4, 118.0, 118.8, 118.9], "iao_charge": -0.13}], "new_bonds_angstrom": {"In92–Ga193": 2.7, "Ga95–Ga193": 2.42, "In107–Ga193": 2.88, "In112–Ga193": 2.82}, "largest_move_of_a_host_atom_angstrom": {"within 5 Å": 0.21, "beyond": 0.1}, "hirshfeld_spins": {"Ga193": 0.24, "In92": 0.17, "As84": 0.08, "In112": 0.06}, "hyperfine_couplings_MHz": [{"atom": "In92", "isotope": "In-115", "isotropic": 328.0, "principal_values": [237.7, 244.2, 502.2]}, {"atom": "In112", "isotope": "In-115", "isotropic": 152.0, "principal_values": [126.0, 128.9, 201.1]}, {"atom": "Ga193", "isotope": "Ga-69", "isotropic": -42.7, "principal_values": [-126.0, -115.6, 113.6]}, {"atom": "As84", "isotope": "As-75", "isotropic": 37.1, "principal_values": [5.9, 8.7, 96.5]}], "localised_orbitals": [{"eV": 0.13, "spin": "down", "filling": 0.0, "share_on_the_near_atoms": 0.7, "largest_shares": {"Ga193": 0.22, "In92": 0.15, "As84": 0.07, "As86": 0.05}}, {"eV": 0.36, "spin": "up", "filling": 0.0, "share_on_the_near_atoms": 0.76, "largest_shares": {"Ga193": 0.23, "In107": 0.13, "As101": 0.09, "In112": 0.09}}, {"eV": 0.47, "spin": "down", "filling": 0.0, "share_on_the_near_atoms": 0.77, "largest_shares": {"Ga193": 0.24, "In107": 0.13, "In112": 0.1, "As101": 0.09}}], "included_correction_for_periodic_images_eV": 0.03, "near_atoms_angstrom": {"Ga193": [0.09, 0.03, 0.04], "Ga95": [1.48, 1.43, -1.35], "In92": [-1.61, -1.69, -1.18], "In107": [-1.54, 1.26, 2.06], "In112": [1.32, -1.6, 1.99], "As88": [2.86, -0.11, -2.72], "As101": [-2.93, 2.64, 0.25], "As103": [2.87, 2.74, 0.23], "As83": [0.12, 2.94, -2.75], "As84": [0.12, -3.02, -2.66], "As86": [-3.1, -0.14, -2.69], "As104": [2.79, -3.07, 0.28], "P115": [-0.01, 2.82, 3.34], "P120": [2.92, -0.14, 3.34], "As102": [-3.09, -3.23, 0.29], "P118": [-3.04, -0.23, 3.4], "In75": [-1.48, 1.38, -4.12]}}, "change of HSE06's formation energy in a cell of twice the area, eV": 0.2}, {"charge": "0", "formation_energy_eV": {"HSE06": 2.17, "HISS": 2.4, "r²SCAN": 2.04}, "in_HSE06": {"net_spin_moment_mu_B": 0, "atoms": [{"atom": "Ga193", "bonds_angstrom": {"Ga95": 2.408, "In92": 2.549, "In107": 2.778, "In112": 2.782}, "bond_angles_degrees": [85.2, 106.5, 108.4, 114.3, 116.6, 120.2], "iao_charge": -0.24}], "new_bonds_angstrom": {"In92–Ga193": 2.55, "Ga95–Ga193": 2.41, "In107–Ga193": 2.78, "In112–Ga193": 2.78}, "largest_move_of_a_host_atom_angstrom": {"within 5 Å": 0.29, "beyond": 0.09}, "localised_orbitals": [{"eV": 0.69, "spin": "both", "filling": 0.0, "share_on_the_near_atoms": 0.75, "largest_shares": {"Ga193": 0.22, "In107": 0.12, "In112": 0.11, "As101": 0.09}}], "included_correction_for_periodic_images_eV": 0.0, "near_atoms_angstrom": {"Ga193": [0.0, 0.0, 0.0], "Ga95": [1.46, 1.41, -1.29], "In92": [-1.57, -1.63, -1.18], "In107": [-1.39, 1.21, 2.08], "In112": [1.28, -1.45, 2.0], "As101": [-2.88, 2.59, 0.28], "As88": [2.83, -0.13, -2.71], "As83": [0.12, 2.91, -2.73], "As103": [2.88, 2.75, 0.24], "As84": [0.06, -3.06, -2.69], "As104": [2.73, -3.03, 0.3], "As86": [-3.14, -0.19, -2.72], "P115": [0.01, 2.87, 3.38], "As102": [-3.08, -3.21, 0.25], "P120": [2.96, -0.11, 3.38], "P118": [-3.01, -0.2, 3.39], "In75": [-1.51, 1.35, -4.1]}}, "change of HSE06's formation energy in a cell of twice the area, eV": 0.26}, {"charge": "−1", "formation_energy_eV": {"HSE06": 2.65, "HISS": 2.97, "r²SCAN": 2.28}, "in_HSE06": {"net_spin_moment_mu_B": 1, "atoms": [{"atom": "Ga193", "bonds_angstrom": {"Ga95": 2.398, "In92": 2.546, "In107": 2.633, "In112": 2.635}, "bond_angles_degrees": [95.9, 106.2, 107.5, 113.5, 115.0, 116.9], "iao_charge": -0.39}], "new_bonds_angstrom": {"In92–Ga193": 2.55, "Ga95–Ga193": 2.4, "In107–Ga193": 2.63, "In112–Ga193": 2.64}, "largest_move_of_a_host_atom_angstrom": {"within 5 Å": 0.16, "beyond": 0.04}, "hirshfeld_spins": {"Ga193": 0.23, "In107": 0.14, "In112": 0.12, "As101": 0.1}, "hyperfine_couplings_MHz": [{"atom": "In107", "isotope": "In-115", "isotropic": 822.2, "principal_values": [749.9, 757.4, 959.3]}, {"atom": "In112", "isotope": "In-115", "isotropic": 765.1, "principal_values": [705.6, 714.5, 875.2]}, {"atom": "As101", "isotope": "As-75", "isotropic": 104.6, "principal_values": [64.5, 66.5, 182.9]}, {"atom": "As104", "isotope": "As-75", "isotropic": 91.2, "principal_values": [51.9, 53.6, 168.3]}], "localised_orbitals": [{"eV": 0.07, "spin": "down", "filling": 1.0, "share_on_the_near_atoms": 0.68, "largest_shares": {"Ga193": 0.19, "In92": 0.14, "As84": 0.07, "As86": 0.05}}, {"eV": 0.3, "spin": "up", "filling": 1.0, "share_on_the_near_atoms": 0.71, "largest_shares": {"Ga193": 0.19, "In107": 0.1, "As101": 0.1, "As104": 0.09}}, {"eV": 1.05, "spin": "down", "filling": 0.0, "share_on_the_near_atoms": 0.77, "largest_shares": {"Ga193": 0.21, "In107": 0.13, "In112": 0.11, "As101": 0.09}}], "included_correction_for_periodic_images_eV": 0.02, "near_atoms_angstrom": {"Ga193": [0.04, 0.0, 0.17], "Ga95": [1.42, 1.35, -1.25], "In92": [-1.5, -1.57, -1.12], "In107": [-1.43, 1.26, 1.96], "In112": [1.34, -1.5, 1.89], "As88": [2.82, -0.14, -2.69], "As83": [0.11, 2.89, -2.7], "As103": [2.87, 2.74, 0.24], "As101": [-2.99, 2.67, 0.28], "As84": [0.07, -3.06, -2.67], "As86": [-3.13, -0.19, -2.68], "As104": [2.81, -3.12, 0.29], "P115": [-0.02, 2.87, 3.36], "As102": [-3.06, -3.19, 0.24], "P120": [2.95, -0.14, 3.37], "P118": [-3.01, -0.17, 3.37], "In75": [-1.51, 1.35, -4.07]}}, "change of HSE06's formation energy in a cell of twice the area, eV": 0.14}, {"charge": "−2", "formation_energy_eV": {"HSE06": 3.51, "HISS": 3.98, "r²SCAN": 2.95}, "in_HSE06": {"net_spin_moment_mu_B": 0, "atoms": [{"atom": "Ga193", "bonds_angstrom": {"Ga95": 2.383, "In107": 2.521, "In112": 2.535, "In92": 2.542}, "bond_angles_degrees": [104.1, 105.5, 106.3, 108.9, 114.2, 116.8], "iao_charge": -0.52}], "new_bonds_angstrom": {"In92–Ga193": 2.54, "Ga95–Ga193": 2.38, "In107–Ga193": 2.52, "In112–Ga193": 2.53}, "largest_move_of_a_host_atom_angstrom": {"within 5 Å": 0.14, "beyond": 0.05}, "localised_orbitals": [{"eV": 0.34, "spin": "both", "filling": 1.0, "share_on_the_near_atoms": 0.71, "largest_shares": {"Ga193": 0.2, "In92": 0.16, "As84": 0.07, "As86": 0.05}}, {"eV": 0.7, "spin": "both", "filling": 1.0, "share_on_the_near_atoms": 0.75, "largest_shares": {"Ga193": 0.2, "In107": 0.12, "In112": 0.1, "As101": 0.1}}], "included_correction_for_periodic_images_eV": 0.11, "near_atoms_angstrom": {"Ga193": [0.06, 0.02, 0.29], "Ga95": [1.39, 1.31, -1.21], "In92": [-1.44, -1.52, -1.06], "In107": [-1.45, 1.3, 1.85], "In112": [1.39, -1.55, 1.77], "As88": [2.82, -0.15, -2.68], "As83": [0.11, 2.88, -2.68], "As103": [2.86, 2.73, 0.25], "As84": [0.07, -3.06, -2.65], "As86": [-3.12, -0.19, -2.65], "As101": [-3.07, 2.73, 0.29], "As104": [2.86, -3.21, 0.29], "As102": [-3.04, -3.17, 0.24], "P115": [-0.06, 2.88, 3.36], "P120": [2.95, -0.17, 3.35], "P118": [-3.0, -0.13, 3.35], "In75": [-1.51, 1.34, -4.04]}}, "change of HSE06's formation energy in a cell of twice the area, eV": 0.01}], "charges_tried_and_not_held": {"r²SCAN": {"+4": "a hole lay in the stack's own filled states, wholly or in part", "+3": "a hole lay in the stack's own filled states, wholly or in part", "+2": "a hole lay in the stack's own filled states, wholly or in part"}}, "agreement_of_the_functionals": {"formation_energies_of_one_sign": "5 of 5"}, "run_times": ["r²SCAN relaxation in our DFT code, 19 runs (192 atoms): 85 to 969 s each on 16 vCPUs (AMD EPYC, Intel Xeon).", "search of the defect's forms with the learned potential PET-MAD, 2 runs (192 atoms): 72 to 90 s each on 16 vCPUs (AMD EPYC, Intel Xeon).", "r²SCAN single point with a search for lower states in our DFT code, 5 runs (192 atoms): 127 to 627 s each on 32 vCPUs (AMD EPYC, Intel Xeon).", "r²SCAN rough single points on the proposed forms in our DFT code, 4 runs (192 atoms): 135 to 311 s each on 16 vCPUs (AMD EPYC, AMD EPYC 9755, Intel Xeon).", "r²SCAN relaxation in our DFT code, 11 runs (192 atoms): 225 to 971 s each on 32 vCPUs (AMD EPYC, Intel Xeon).", "relaxations with a learned potential, and not DFT, 8 runs (192 atoms): 4 to 7 s each on one shared H100.", "HSE06 relaxation in our DFT code, 6 runs (192 atoms): 293 to 1,582 s each on 32 vCPUs (AMD EPYC, Intel Xeon).", "HSE06 single point with a search for lower states in our DFT code (192 atoms): 58 s on one H200.", "HSE06 single point with a search for lower states in our DFT code, 11 runs (192 atoms): 60 to 81 s each on one H100.", "HISS single point with a search for lower states in our DFT code, 6 runs (192 atoms): 79 to 92 s each on one H100.", "TASK single point with a search for lower states in our DFT code, 5 runs (192 atoms): 21 to 33 s each on one H100.", "TASK single point with a search for lower states in our DFT code (192 atoms): 143 s on 32 vCPUs (AMD EPYC).", "HSE06 relaxation in our DFT code, 6 runs (384 atoms): 62 to 147 s each on one H100."]}